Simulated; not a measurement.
{"formula": "HfGaAl", "space_group": "Cmmm", "property": "orbital make-up of the electronic states", "method": {"name": "r²SCAN, with Löwdin's projections of the states", "program": "our DFT code", "known_error": "In our tests on 61 crystals, our DFT code and VASP agreed within 0.05 eV on a centre and 1 point on a share nine times in ten, but another choice of orbitals often changes a share by 10 to 60% of itself, and typically moves a centre by 0.1 eV, or by 0.3 for an early metal's d and 0.7 for a metal's p."}, "notes": ["Our DFT code projects the states on free atoms' orbitals, made orthogonal by Löwdin's method, and our own script averages over energy, so counts and shares are approximate.", "A shell's centre is the mean energy of the middle 80% of its filled states, over all its element's atoms, and its marks are the means around their 10% and 90% points. Its count includes its share of the bonds, so a formally empty shell has one too.", "Energies are from the Fermi level, and states are counted down to −17 eV. A shell may have gaps between its marks, so its centre is a mean and needn't be a level. Weight in a distant band can pull a mark far out, and the centre too.", "Densities of states are of both spins, and are converged to about 5%, except beside narrow peaks and in dips. Those at the Fermi level are averaged over about 0.1 eV, so beside a steep edge they take in its tail.", "The rest of the states lies in shells that aren't named, such as most elements' outer s, or in no orbital, as between the atoms. Most metals' empty p shells aren't projected on, so their neighbours' counts and shares take in part of that weight.", "These states are calculated without spin–orbit coupling, which would split Hf 5d."], "structure": {"cell": {"a": 3.979, "b": 12.664, "c": 4.097}, "sites": [["Hf", "4i", 0, 0.3456, 0], ["Ga", "4j", 0, 0.1708, 0.5], ["Al", "2a", 0, 0, 0], ["Al", "2c", 0.5, 0, 0.5]], "relaxed_in": "r²SCAN", "starting_structure": "a calculated one from the Alexandria database"}, "values": {"filled_shells": {"Hf 5d": {"electrons_per_atom": 3.3, "centre_eV": -2.43, "lower_mark_eV": -6.2, "upper_mark_eV": -0.5}, "Ga 4s": {"electrons_per_atom": 1.0, "centre_eV": -6.99, "lower_mark_eV": -9.7, "upper_mark_eV": -3.1}, "Ga 4p": {"electrons_per_atom": 2.2, "centre_eV": -3.53, "lower_mark_eV": -7.8, "upper_mark_eV": -1.1}, "Al 3p": {"electrons_per_atom": 2.0, "centre_eV": -3.92, "lower_mark_eV": -8.4, "upper_mark_eV": -1.0}}, "states_at_the_fermi_level_per_eV_per_atom": 0.27, "mean_states_per_eV_per_atom_in_ranges_from_the_fermi_level": {"−1.5 to 0 eV": 0.4, "−0.3 to 0 eV": 0.36, "0 to 0.3 eV": 0.24, "0 to 1.5 eV": 0.38}, "shares_at_the_fermi_level_percent": {"Hf 5d": 60, "Al 3p": 14, "Ga 4p": 13, "Ga 4s": 4, "the rest": 8}, "states_at_the_fermi_level_per_eV_per_atom_of_its_element": {"Hf 5d": 0.49, "Ga 4s": 0.037, "Ga 4p": 0.1, "Al 3p": 0.12}}, "ground_state": {"method": "r²SCAN", "program": "our DFT code", "energy_above_hull_meV_per_atom": 51, "magnetic_order": "none"}, "notes_on_the_results": {"notes": ["Within 1.5 eV of the Fermi level the density of states, per eV and atom and averaged over about 0.1 eV, is highest (0.55) at +1.45 eV. Within 1.5 eV of the Fermi level it is lowest (0.24) at +0.15 eV."]}, "run_times": {"this_property": ["Our DFT code, r²SCAN single point with density of states (6 atoms, 9×9×9 k-mesh, 4,624-point k-mesh for the density of states): 23 s on 16 vCPUs (AMD EPYC)."]}}